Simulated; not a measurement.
{"formula": "Li2Fe(HPO4)(PO4)", "space_group": "P2_1", "property": "refractive index and optical absorption", "method": {"name": "r²SCAN+U by independent particles, moved to HSE06's gap, without excitons, local fields, phonons or spin–orbit coupling", "program": "dft", "known_error": "We have no test on magnets, and in our tests on 54 other crystals with direct gaps over 1.2 eV, it missed the refractive index measured below the gap by 3% on average."}, "notes": ["In a magnet one shift for all transitions is crude, and those within an ion's own shell, which colour many such crystals, are missing.", "The onsets share the error of HSE06's gap. In our tests on 44 magnetic insulators of 3d metals, HSE06 missed the measured gap, mostly an edge of absorption, by 0.7 eV on average, and was usually too wide.", "Coordinates of k are in the reciprocal axes of the conventional cell.", "The remaining notes are on the crystal's structure and ground state.", "In our tests on oxides, the gap in r²SCAN with a U missed measured ones by 0.5 eV on average, and was about as often too wide as too narrow.", "r²SCAN+U can choose the wrong magnetic order, or give one to a crystal that really has none."], "structure": {"cell": {"a": 4.824, "b": 8, "c": 7.506, "beta": 104.22}, "sites": [["Li", "2a", 0.1299, 0, 0.0914], ["Li", "2a", 0.3542, 0.2644, 0.4101], ["Fe", "2a", 0.2481, 0.6322, 0.2549], ["H", "2a", 0.2822, 0.6473, 0.7641], ["P", "2a", 0.1188, 0.98, 0.4821], ["P", "2a", 0.3833, 0.2893, 0.0113], ["O", "2a", 0.0005, 0.5738, 0.6981], ["O", "2a", 0.1048, 0.4557, 0.4046], ["O", "2a", 0.1391, 0.1766, 0.91], ["O", "2a", 0.2364, 0.8094, 0.4403], ["O", "2a", 0.2662, 0.4554, 0.0614], ["O", "2a", 0.3659, 0.0873, 0.5945], ["O", "2a", 0.39, 0.8113, 0.0971], ["O", "2a", 0.4885, 0.6966, 0.8012]], "relaxed_in": "r²SCAN+U (U = 2.5 eV on Fe)", "starting_structure": "a calculated one from the Materials Project"}, "values": {"refractive_index_at_long_wavelengths": 1.72, "electronic_permittivity": 2.95, "refractive_index_at_589_nm": 1.75, "refractive_index_at_589_nm_by_polarisation": {"at 22° from c": 1.74, "along b": 1.75, "at 36° from a": 1.77}, "birefringence_at_long_wavelengths": 0.024, "birefringence_at_589_nm": 0.029, "abbe_number": 25, "onset_of_direct_absorption_at_1_per_μm_eV": 3.96, "onset_above_band_gap_eV": 0.05, "onset_of_direct_absorption_at_10_per_μm_eV": 4.06, "direct_absorption_at_589_nm_per_μm": 0, "efficiency_of_an_ideal_solar_cell_0.5_μm_thick_by_direct_absorption_percent": 0.0}, "ground_state": {"method": "r²SCAN+U", "program": "dft", "energy_above_hull_meV_per_atom": 0, "magnetic_order": "antiferromagnetic"}, "notes_on_the_results": {"notes": ["Every transition is moved up by 1.14 eV, which makes the least direct gap 3.95 eV, as in HSE06. The band gap in HSE06 is 3.91 eV, and without phonons nothing is absorbed between the two.", "The transition across r²SCAN+U's least direct gap, at the zone-boundary point k = (0, 0.5, 0), is weak: its Kane energy 2|p|²/m is 0.12 eV, as a mean over polarisations. That is summed over the 2 transitions within about 0.03 eV of the lowest. No transition at that point up to 3.0 eV higher has a mean Kane energy of 1 eV.", "The polarisations' onsets lie close together: their spread, from where one reaches 1 per μm to where all do, is 0.04 eV.", "Up to 11 eV, the mean ε₂, smoothed by 0.1 eV, has peaks of 1.9 at 4.5 eV and 1.4 at 5.4 eV."]}, "run_times": {"this_property": ["HSE06 single point with band energies (28 atoms, 36 k-points, bands at 9 k-points, spin-polarised): 62 s on 16 vCPUs (AMD EPYC).", "r²SCAN+U single point with independent-particle optics (28 atoms, 144 k-points, 72-point k-mesh for the optics, 160 bands, k·p interpolation between the k-points, spin-polarised): 3.1 min on 16 vCPUs (Intel Xeon).", "r²SCAN+U single point with independent-particle optics (28 atoms, 144 k-points, 1 k-point for the optics, 50 empty bands, spin-polarised): 3.5 min on 16 vCPUs (Intel Xeon).", "Together these used 2.0 vCPU-hours."]}}